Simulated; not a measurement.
{"formula": "PuMoB4", "space_group": "Pbam", "property": "magnetic ground state among collinear orders", "method": {"name": "r²SCAN", "program": "dft", "known_error": "On compounds of Ce, Yb and the actinides in our tests, it told rightly whether a magnet has a net moment or is an antiferromagnet in 29 of 41, and gave moments to 30 of 43 that have no magnetic order."}, "notes": ["The moments are spins alone, and a site's is that within a sphere whose radius is about 0.4 of its atom's shortest bond.", "A label such as B1 counts that element's sites, in the structure's order.", "The values with spin–orbit coupling rest on a further run, with no atom moved and the spins started along c. All the others leave it out.", "A partly filled 5f shell has several states in r²SCAN, and a calculation can end in one that is up to 0.1 eV per atom above the lowest, with another gap and another ranking of the magnetic orders. In our tests, r²SCAN's volumes for metals with moments on plutonium ran from 6% too small to 10% too large.", "The moments on plutonium are the spins alone, without the orbital moment, which opposes the spin and is usually as large or larger. The real moments on plutonium, and their order, may be quite different, and in many such metals they vanish. With five 5f electrons plutonium's real moment is about 1 μB at most, and with six it is zero, so a larger spin here doesn't mean a larger real moment.", "The fillings of the 5f orbitals in these states weren't compared, so some of the difference between them may not be a coupling of the spins.", "DFT can miss strong correlation in the 5f bands of plutonium, so the real states at the Fermi level may be quite different.", "r²SCAN can give a metal moments that are too large, or that the real one lacks, and can choose the wrong order."], "caution": "Some of these results are doubtful; see the notes after them.", "values": {"magnetic_order": "antiferromagnetic", "kind_of_order_is_decided_in_this_method": true, "net_moment_μB_per_formula_unit": 0.0, "site_moments_μB": {"Pu": [4.34, -4.34], "Mo": [0.18, -0.18], "B1": [0.03, -0.03]}, "with_spin_orbit": {"sizes_of_spin_moments_μB": {"Pu": 4.08, "Mo": 0.15}}, "without_it_on_the_same_k_points": {"sizes_of_spin_moments_μB": {"Pu": 4.34, "Mo": 0.18}}, "list_of_orders": [{"order": "the ground state's order (spins opposed in none of the Pu–Pu pairs at 3.65 Å, 1/3 at 3.82 Å and half at 6.04 Å)", "energy_meV_per_magnetic_atom": -25}, {"order": "spins opposed in all of the Pu–Pu pairs at 3.65 Å, none at 3.82 Å and none at 6.04 Å", "energy_meV_per_magnetic_atom": -6.7}, {"order": "spins opposed in all of the Pu–Pu pairs at 3.65 Å, all at 3.82 Å and none at 6.04 Å", "energy_meV_per_magnetic_atom": -2.0}, {"order": "parallel spins", "energy_meV_per_magnetic_atom": 0}]}, "structure": {"cell": {"a": 6.042, "b": 11.661, "c": 3.646}, "sites": [["Pu", "4g", 0.1223, 0.1509, 0], ["Mo", "4g", 0.1311, 0.4158, 0], ["B", "4h", 0.025, 0.6924, 0.5], ["B", "4h", 0.114, 0.5474, 0.5], ["B", "4h", 0.1343, 0.9687, 0.5], ["B", "4h", 0.2137, 0.814, 0.5]], "relaxed_in": "r²SCAN", "starting_structure": "a calculated one from the Materials Project"}, "ground_state": {"method": "r²SCAN", "program": "dft", "energy_above_hull_meV_per_atom": 4}, "notes_on_the_results": {"notes": ["By their coarse meshes of k-points, the list's energies can be several meV off.", "Spins are parallel out to 3.65 Å, and opposed in 1/3 of the Pu–Pu pairs at 3.81 Å and in 1/3 at 5.27 Å. The spins form (010) layers 2.3 to 3.5 Å apart, two up and two down.", "This is the lowest state found from 13 collinear starts. The list's distances and energies, per Pu, are from rougher runs with fewer k-points, on the structure relaxed from parallel spins. With the two compared states relaxed and with the full k-points, this state lies 28 meV per Pu below parallel spins. The list leaves out further states, from +0.1 up."]}}